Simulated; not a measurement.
{"formula": "LiGdO2", "space_group": "Pnma", "property": "effective masses", "method": {"name": "r²SCAN without spin–orbit coupling or phonons, as the bare bands' conductivity masses, averaged over each edge's carriers at 300 K", "program": "The DFT code and BoltzTraP2 26.3.1", "known_error": "We have no test on magnets or on bands as narrow as its holes', whose masses depend strongly on the functional, and whose real carriers often hop as small polarons."}, "notes": ["A carrier's mass is the harmonic mean over directions.", "The distance to the next band is the least at one k-point, among the states within 0.1 eV of the edge.", "Spin–orbit coupling on its heavy atoms can change the masses markedly.", "The moments are held in their order, which a real crystal may have lost at 300 K. Another order, even of nearly the same energy, can halve or double a heavy mass.", "Coordinates of k are in the reciprocal axes of the conventional cell.", "The remaining notes are on the crystal's structure and ground state.", "The gap in r²SCAN is typically 20 to 30% too narrow, by our tests.", "r²SCAN can choose the wrong magnetic order, or give one to a crystal that really has none."], "caution": "Some of these results are doubtful; see the notes after them.", "structure": {"cell": {"a": 11.358, "b": 3.429, "c": 5.306}, "sites": [["Li", "4c", 0.0646, 0.25, 0.096], ["Gd", "4c", 0.3595, 0.25, 0.045], ["O", "4c", 0.0269, 0.25, 0.7448], ["O", "4c", 0.2019, 0.25, 0.2994]], "relaxed_in": "r²SCAN", "starting_structure": "a calculated one from the Materials Project"}, "values": {"electron_mass_mₑ": 1.7, "electron_masses_by_direction_mₑ": {"along b": 0.86, "along c": 1.9, "along a": 9.9}, "electron_density_of_states_mass_mₑ": 2.7, "effective_density_of_conduction_states_at_300_K_per_cm3": 1.1e+20, "conduction_bottom_at": "Γ", "distance_to_the_next_conduction_band_of_its_spin_eV": 0.0, "hole_mass_mₑ": 4.8, "hole_masses_by_direction_mₑ": {"along a": 3.9, "along b": 4.1, "along c": 8.6}, "hole_density_of_states_mass_mₑ": 9.4, "effective_density_of_valence_states_at_300_K_per_cm3": 7.3e+20, "valence_top_at": "near k = (0, 0.08, 0.22)", "distance_to_the_next_valence_band_of_its_spin_eV": 0.0}, "ground_state": {"method": "r²SCAN", "program": "dft", "energy_above_hull_meV_per_atom": 0, "magnetic_order": "antiferromagnetic"}, "notes_on_the_results": {"notes": ["Two bands of one spin meet at the conduction bottom."]}, "run_times": {"this_property": ["r²SCAN single point with band energies, 7 runs (16 atoms, 216 k-points, spin-polarised): from 14 s (bands at 2 k-points) to 57 s (bands at 320 k-points) on 16 vCPUs (AMD EPYC), summing to 4.3 min.", "BoltzTraP2, band interpolation and Boltzmann transport (16 atoms, 20 bands, 556 irreducible k-points): 25 s on 4 vCPUs (AMD EPYC).", "Together these used 71 vCPU-minutes."]}}